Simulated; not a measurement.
{"formula": "ZrAuIn2", "space_group": "P4/mmm", "property": "electric field gradients and quadrupole couplings", "method": {"name": "r²SCAN", "program": "dft", "known_error": "These runs use's own PAW data, which differ from the ground state's."}, "notes": ["The gradients are for atoms at rest. Vzz is the tensor's principal value of largest size. A coupling is the size of eQVzz/h, for the isotope's tabulated quadrupole moment Q (Stone, IAEA, INDC(NDS)-0833, 2021).", "Spin–orbit coupling is left out, which can move the gradients at and beside Au and In. In our tests it moved some heavy elements' by next to nothing, and Bi's in Bi₂Se₃ by over half."], "caution": "Some of these results are doubtful; see the notes after them.", "structure": {"cell": {"a": 4.409, "c": 4.233}, "sites": [["Zr", "1a", 0, 0, 0], ["Au", "1c", 0.5, 0.5, 0], ["In", "2e", 0, 0.5, 0.5]], "relaxed_in": "r²SCAN", "starting_structure": "a calculated one from the Alexandria database"}, "values": {"sites": {"Zr": {"Vzz_1e21_V_per_m2": 1.1, "asymmetry": 0.0, "isotope": "91Zr", "quadrupole_coupling_size_MHz": 4.68, "highest_NQR_line_MHz": 1.41}, "Au": {"Vzz_1e21_V_per_m2": 18.3, "asymmetry": 0.0, "Vzz_axis": "along c", "isotope": "197Au", "quadrupole_coupling_size_MHz": 242, "highest_NQR_line_MHz": 121}, "In": {"Vzz_1e21_V_per_m2": 15.2, "asymmetry": 0.01, "isotope": "115In", "quadrupole_coupling_size_MHz": 284, "highest_NQR_line_MHz": 47.3}}}, "ground_state": {"method": "r²SCAN", "program": "dft", "energy_above_hull_meV_per_atom": 39, "magnetic_order": "none"}, "notes_on_the_results": {"notes": ["By Löwdin's projections in the DFT code, Au's d orbitals hold 9.62 electrons, and dxy + dx²−y² − (dxz + dyz)/2 − dz² is −0.03, with z along the axis of Vzz. These counts move charge from anions to cations, so they compare only between sites with like neighbours, and to about 0.03 electron. A positive imbalance makes Vzz more positive, but uneven p orbitals, which aren't counted, often outweigh it.", "The gradient at Au is less sure than the known error says. Those of linear gold(I) were 11 to 38% too small, and those of square-planar gold(III) up to 1.9 mm/s off, most of all where the measured one is near zero.", "At Zr and In, a coarser mesh of k-points may change the gradient by up to a quarter, or by 0.04 × 10²¹ V/m² where it is small."]}, "run_times": {"this_property": ["r²SCAN single point with electric field gradients (4 atoms, 11,664 k-points): 69 s on 4 vCPUs (Intel Xeon).", "r²SCAN single point with electric field gradients on a coarser k-mesh as a check (4 atoms, 4,732 k-points): 28 s on 4 vCPUs (Intel Xeon).", "r²SCAN single point (4 atoms, 2,592 k-points): 17 s on 4 vCPUs (AMD EPYC).", "Together these used 7.6 vCPU-minutes."]}}